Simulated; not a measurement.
{"material": "amorphous Y₀.₉Hf₀.₁O₁.₅₅ on GaN", "family": "amorphous insulators on GaN and silicon carbide", "design": {"channel": "GaN", "host": "Y", "guest": "Hf", "share": 0.1, "nitrogen": 0}, "what": "one cell of amorphous Y₀.₉Hf₀.₁O₁.₅₅", "formula": "Hf4Y36O62", "method": "Quenched from the melt with the learned potential PET-MAD, which also gave the vibrations, and relaxed with its cell in r²SCAN (our DFT code). The gap with vibrations is from one snapshot, so its difference from the gap at rest is noisy. A gap is at Γ. It passes over one filled level for every 20 anions, and up to as many empty ones that are spread over fewer than ten atoms. The optical permittivity is from r²SCAN in VASP.", "check_against_measurements": {"summary": "Barriers for holes were compared with 18 photoemission values from three groups, mostly of simple oxides on GaN. A change of insulator within one group's values was 0.63 eV off, against 1.03 eV for predicting no change, but among the metal oxides alone it was hardly better than predicting no change. Barriers for electrons failed the same check (1.6 eV off, no better than no change), and oxynitrides, the interface's own dipole and the other properties are unchecked.", "properties": {"barrier for holes": {"bar": "missed, with an error in a change of 0.63 eV, where 0.5 was allowed and predicting no change gives 1.03", "least_change_taken_as_resolved": "0.65 eV"}}, "failed": {"barrier for electrons": "an error in a change of 1.63 eV, against a bar of 0.50 and 1.60 for predicting no change"}}, "known_limit": "Against 12 measured cases on GaN and SiC, ten of this method's conduction edges were within about 0.8 eV, as often high as low. MgO's was about 3 eV too low, and that of an oxide of Al and Ti 1.5 eV too high. So a change in the barrier for electrons between insulators was no better than predicting none.", "caveats": ["By our own rule, a cell is partly crystallised if its cations' strongest Bragg peak is over half a perfect crystal's. Glassy ones have 0.15 to 0.4 of it, and some lie between.", "The hybrid's gaps of these glasses can miss those of real films by about 2 eV either way. Silica's is 9.9 eV against a measured 8.9 (Afanas'ev and Stesmans, 2000), and MgO's barriers on GaN are 2.3 eV for holes and 0.1 for electrons, against a measured 1.2 and 2.8 (Supardan and colleagues, 2019)."], "quench_ps": 13.8, "partly_crystallised": false, "density_g_cm3": 5.204, "optical_permittivity_zz": 3.697, "gap_ev": {"r2scan": 4.075, "hse06": 5.049, "dielectric_dependent_pbe0": 5.965, "dielectric_dependent_pbe0_with_vibrations": 5.758}, "cations": {"Hf": {"anions_around": 6.0, "median_bond_angstrom": 2.095}, "Y": {"anions_around": 6.028, "median_bond_angstrom": 2.271}}, "largest_force_left_ev_angstrom": 0.029, "structure_from_learned_potential": {"lattice_angstrom": [[11.644, 0.0, 0.0], [0.0, 11.644, 0.0], [0.0, 0.0, 11.644]], "sites_fractional": [["Hf", 0.9875, 0.3485, 0.4289], ["O", 0.867, 0.4651, 0.3577], ["Y", 0.8141, 0.3713, 0.7005], ["Y", 0.6901, 0.3614, 0.3216], ["Y", 0.8874, 0.1384, 0.8783], ["O", 0.4904, 0.8694, 0.0409], ["O", 0.0058, 0.6943, 0.8559], ["Y", 0.0583, 0.8524, 0.3849], ["O", 0.8112, 0.0301, 0.4912], ["O", 0.4916, 0.0368, 0.2006], ["O", 0.0316, 0.7127, 0.5278], ["Y", 0.4424, 0.0081, 0.6526], ["O", 0.935, 0.6793, 0.1118], ["O", 0.6892, 0.6971, 0.4739], ["O", 0.8468, 0.279, 0.5127], ["Y", 0.951, 0.1108, 0.5853], ["Y", 0.1973, 0.1108, 0.415], ["Y", 0.1629, 0.967, 0.1186], ["Hf", 0.1591, 0.5883, 0.466], ["Y", 0.4394, 0.1925, 0.1102], ["O", 0.2904, 0.2947, 0.0438], ["Y", 0.4799, 0.0731, 0.3789], ["O", 0.8762, 0.7912, 0.3553], ["O", 0.428, 0.5188, 0.7663], ["Y", 0.6462, 0.6138, 0.6661], ["O", 0.7578, 0.2893, 0.8714], ["O", 0.3161, 0.0555, 0.0343], ["O", 0.6122, 0.2143, 0.4105], ["Y", 0.8603, 0.8422, 0.1702], ["Y", 0.6432, 0.9815, 0.0806], ["O", 0.6936, 0.5079, 0.1813], ["Y", 0.3514, 0.6744, 0.6971], ["Y", 0.7067, 0.8868, 0.415], ["Y", 0.4741, 0.3583, 0.6837], ["O", 0.7239, 0.7963, 0.0375], ["Y", 0.6923, 0.3554, 0.0369], ["O", 0.6101, 0.1613, 0.0246], ["Y", 0.1609, 0.9649, 0.7174], ["Y", 0.5015, 0.6795, 0.4185], ["O", 0.0278, 0.4815, 0.5321], ["Y", 0.8878, 0.5073, 0.1686], ["O", 0.5312, 0.9959, 0.8235], ["O", 0.1058, 0.1443, 0.1115], ["Y", 0.9276, 0.1359, 0.1758], ["O", 0.0015, 0.9548, 0.2238], ["O", 0.843, 0.0371, 0.0334], ["O", 0.1902, 0.579, 0.6513], ["O", 0.0868, 0.9876, 0.522], ["Y", 0.3599, 0.4027, 0.3914], ["Y", 0.0054, 0.6114, 0.6917], ["O", 0.3666, 0.7322, 0.8856], ["O", 0.328, 0.3556, 0.5673], ["O", 0.0142, 0.075, 0.7567], ["O", 0.235, 0.9579, 0.2966], ["O", 0.4769, 0.2985, 0.8658], ["Y", 0.401, 0.8589, 0.2073], ["O", 0.517, 0.5207, 0.0136], ["O", 0.1628, 0.4374, 0.3652], ["O", 0.0382, 0.2255, 0.3169], ["Y", 0.6044, 0.1679, 0.8363], ["Y", 0.5476, 0.7051, 0.9702], ["O", 0.7274, 0.9548, 0.2444], ["O", 0.6756, 0.6659, 0.8398], ["O", 0.5497, 0.1813, 0.6541], ["O", 0.9899, 0.4313, 0.7555], ["O", 0.317, 0.8649, 0.6974], ["O", 0.6451, 0.4255, 0.6485], ["O", 0.0138, 0.2485, 0.9431], ["Y", 0.8369, 0.6715, 0.9418], ["O", 0.1309, 0.6851, 0.3269], ["Y", 0.3723, 0.9333, 0.9021], ["Hf", 0.6891, 0.1446, 0.5488], ["O", 0.2294, 0.7753, 0.1131], ["Y", 0.3578, 0.4414, 0.9288], ["O", 0.5001, 0.7077, 0.6029], ["Y", 0.8617, 0.6303, 0.4568], ["O", 0.1998, 0.5499, 0.9826], ["O", 0.8536, 0.4862, 0.9844], ["O", 0.5512, 0.3341, 0.1803], ["Y", 0.1987, 0.1773, 0.9234], ["O", 0.5043, 0.8633, 0.3664], ["O", 0.535, 0.4851, 0.3668], ["Y", 0.1939, 0.5892, 0.176], ["O", 0.5911, 0.0034, 0.5243], ["O", 0.8096, 0.2949, 0.1781], ["O", 0.7893, 0.1597, 0.6984], ["O", 0.4762, 0.6808, 0.2118], ["Y", 0.1781, 0.3033, 0.1954], ["O", 0.0838, 0.244, 0.5425], ["O", 0.8304, 0.5775, 0.6385], ["Hf", 0.5121, 0.5141, 0.1859], ["O", 0.3237, 0.224, 0.3048], ["O", 0.3385, 0.4716, 0.204], ["Y", 0.1639, 0.3765, 0.6579], ["O", 0.3294, 0.5957, 0.4547], ["O", 0.2096, 0.3494, 0.8328], ["O", 0.165, 0.9179, 0.9112], ["Y", 0.1797, 0.7311, 0.9374], ["O", 0.0637, 0.4448, 0.1392], ["O", 0.2895, 0.0825, 0.7764], ["Y", 0.0455, 0.4291, 0.9368], ["O", 0.346, 0.071, 0.5072]]}, "structure_after_r2scan": {"lattice_angstrom": [[11.16, -0.318, 0.25], [-0.318, 11.55, -0.016], [0.25, -0.016, 12.161]], "sites_fractional": [["Hf", 0.9752, 0.3429, 0.4323], ["O", 0.883, 0.4659, 0.3482], ["Y", 0.8183, 0.3707, 0.6929], ["Y", 0.7009, 0.3596, 0.3206], ["Y", 0.8937, 0.1328, 0.8837], ["O", 0.5036, 0.8784, 0.0425], ["O", 0.0237, 0.7345, 0.8222], ["Y", 0.0791, 0.831, 0.3619], ["O", 0.7821, 0.0633, 0.4756], ["O", 0.5042, 0.0467, 0.2072], ["O", 0.0298, 0.6953, 0.5041], ["Y", 0.4088, 0.0144, 0.6519], ["O", 0.9819, 0.7069, 0.0631], ["O", 0.7006, 0.7349, 0.4416], ["O", 0.7983, 0.3051, 0.491], ["Y", 0.9227, 0.0749, 0.5898], ["Y", 0.1636, 0.1097, 0.4188], ["Y", 0.1712, 0.983, 0.1217], ["Hf", 0.168, 0.5686, 0.4629], ["Y", 0.4448, 0.2006, 0.1165], ["O", 0.2952, 0.3127, 0.051], ["Y", 0.4396, 0.0745, 0.3789], ["O", 0.9182, 0.7139, 0.2922], ["O", 0.4487, 0.5303, 0.7737], ["Y", 0.6291, 0.5939, 0.6903], ["O", 0.7786, 0.2861, 0.8732], ["O", 0.3304, 0.0691, 0.0314], ["O", 0.5605, 0.2439, 0.4177], ["Y", 0.8677, 0.8292, 0.1617], ["Y", 0.6541, 0.9991, 0.0875], ["O", 0.7195, 0.5116, 0.18], ["Y", 0.3472, 0.678, 0.7084], ["Y", 0.68, 0.9166, 0.4056], ["Y", 0.4364, 0.3496, 0.7014], ["O", 0.7364, 0.7793, 0.0363], ["Y", 0.7255, 0.3487, 0.0474], ["O", 0.6136, 0.1656, 0.0149], ["Y", 0.127, 0.9291, 0.7679], ["Y", 0.5038, 0.6785, 0.4224], ["O", 0.0155, 0.4634, 0.5474], ["Y", 0.9193, 0.5482, 0.1781], ["O", 0.5265, 0.0011, 0.8073], ["O", 0.0983, 0.1526, 0.1187], ["Y", 0.917, 0.1166, 0.1982], ["O", 0.0086, 0.9431, 0.2263], ["O", 0.8509, 0.0409, 0.0362], ["O", 0.1915, 0.5752, 0.6391], ["O", 0.0424, 0.9704, 0.4846], ["Y", 0.3845, 0.381, 0.4008], ["Y", 0.0042, 0.6201, 0.677], ["O", 0.3715, 0.7423, 0.8861], ["O", 0.3117, 0.3475, 0.5691], ["O", 0.9654, 0.022, 0.7537], ["O", 0.2472, 0.9623, 0.2974], ["O", 0.4522, 0.2839, 0.8731], ["Y", 0.4054, 0.8589, 0.2086], ["O", 0.5205, 0.5384, 0.0263], ["O", 0.1543, 0.4161, 0.3787], ["O", 0.0259, 0.2169, 0.3267], ["Y", 0.6029, 0.1785, 0.8274], ["Y", 0.5564, 0.7154, 0.9646], ["O", 0.752, 0.9622, 0.2395], ["O", 0.6892, 0.6681, 0.8391], ["O", 0.5207, 0.1866, 0.6602], ["O", 0.9898, 0.4543, 0.7725], ["O", 0.2865, 0.8542, 0.6936], ["O", 0.634, 0.4021, 0.6831], ["O", 0.046, 0.2397, 0.9091], ["Y", 0.8533, 0.6708, 0.9297], ["O", 0.1822, 0.6739, 0.3301], ["Y", 0.3802, 0.9354, 0.9103], ["Hf", 0.6584, 0.1746, 0.5426], ["O", 0.2438, 0.786, 0.1192], ["Y", 0.3721, 0.4535, 0.9344], ["O", 0.5049, 0.6964, 0.6033], ["Y", 0.8501, 0.6261, 0.4481], ["O", 0.2123, 0.5534, 0.9799], ["O", 0.8791, 0.4921, 0.9996], ["O", 0.566, 0.3406, 0.1761], ["Y", 0.2358, 0.1931, 0.9178], ["O", 0.4918, 0.8626, 0.3668], ["O", 0.5613, 0.4957, 0.3629], ["Y", 0.2475, 0.5957, 0.1798], ["O", 0.5573, 0.0239, 0.5132], ["O", 0.8102, 0.2733, 0.1844], ["O", 0.7695, 0.1736, 0.6822], ["O", 0.4558, 0.6734, 0.2188], ["Y", 0.178, 0.3102, 0.2056], ["O", 0.0419, 0.2299, 0.5551], ["O", 0.8179, 0.5744, 0.6287], ["Hf", 0.5331, 0.5169, 0.1914], ["O", 0.3163, 0.2153, 0.3059], ["O", 0.3552, 0.4527, 0.2259], ["Y", 0.1443, 0.3701, 0.6611], ["O", 0.3433, 0.565, 0.456], ["O", 0.2394, 0.363, 0.8137], ["O", 0.1618, 0.9195, 0.9413], ["Y", 0.1588, 0.7308, 0.9647], ["O", 0.0852, 0.4617, 0.1489], ["O", 0.2721, 0.0686, 0.7848], ["Y", 0.0568, 0.4246, 0.9413], ["O", 0.309, 0.0751, 0.5154]]}, "run_times": ["r²SCAN and HSE06 on the channel's crystal in our DFT code (4 atoms): 11 s on 16 vCPUs (Intel Xeon).", "melt, quench and vibrations of the glass with PET-MAD, 6 runs (102 atoms): 1,525 to 1,653 s each on 4 vCPUs (AMD EPYC).", "r²SCAN relaxation of the glass in our DFT code, 6 runs (102 atoms): 103 to 610 s each on 16 vCPUs (AMD EPYC, Intel Xeon).", "levels of the glass in our DFT code, once with HSE06 and twice with dielectric-dependent PBE0, 6 runs (102 atoms): 237 to 523 s each on 16 vCPUs (AMD EPYC).", "melt and quench of the insulator on the channel with PET-MAD, 10 runs (279 atoms): 675 to 1,800 s each on 16 vCPUs (AMD EPYC, Intel Xeon).", "r²SCAN relaxation of the stack in our DFT code, 10 runs (369 atoms): 361 to 795 s each on 16 vCPUs (AMD EPYC, Intel Xeon)."]}